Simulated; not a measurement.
{"formula": "La2MnSb4", "space_group": "P-4m2", "property": "magnetocrystalline anisotropy and orbital moments", "method": {"name": "r²SCAN with spin–orbit coupling, in the projected form, by second variation, summed by tetrahedra", "program": "dft", "known_error": "On 20 ferromagnetic metals in our tests, given their measured structures and orders, it had the measured easy direction for 16 and the anisotropy constant within a factor of two for 10, but another order can reverse its sign. r²SCAN has no unique form for spins that can tilt. On 60 random magnets with small cells, in the DFT code but with smearing, older PAW data and coarser k-meshes, the spin–orbit part in its multicollinear form, which we trust less, differed from the projected form's by a median of 21%, and had the other sign for 6. In the projected form, second variation came within 10% of self-consistent runs for 56 of the 58 of those that had both."}, "notes": ["These values belong to the calculated collinear order, which may well not be the real one, and another order would have others.", "The anisotropy is for 0 K, and includes the dipolar energy. We haven't tested the orbital moments against measurements.", "An element's sites are numbered as they come in the structure.", "The remaining notes are on the crystal's structure and ground state.", "r²SCAN+rVV10 can give a metal moments that are too large, or that the real one lacks, and can choose the wrong order."], "structure": {"cell": {"a": 4.428, "c": 10.388}, "sites": [["La", "2g", 0, 0.5, 0.2524], ["Mn", "1a", 0, 0, 0], ["Sb", "1c", 0.5, 0.5, 0.5], ["Sb", "1d", 0, 0, 0.5], ["Sb", "2g", 0, 0.5, 0.8562]], "relaxed_in": "r²SCAN+rVV10", "starting_structure": "a calculated one from the Materials Project"}, "values": {"anisotropy_constant_MJ_per_m3": -0.61, "anisotropy_energy_meV_per_magnetic_atom": -0.77, "easy_plane_at_right_angles_to": "c", "direction_is_clear_of_the_k_point_error": true, "field_that_turns_it_out_of_the_plane_T": 5.7, "spin_magnetisation_T": 0.27, "orbital_moments_μB": {"spins along c": {"La": -0.007, "Mn": 0.025, "Sb3": 0.011}, "spins along a": {"La": 0.001, "Mn": 0.025, "Sb3": 0.018}}}, "ground_state": {"method": "r²SCAN+rVV10", "program": "dft", "energy_above_hull_meV_per_atom": 36, "magnetic_order": "ferromagnetic"}, "notes_on_the_results": {"notes": ["Spin–orbit coupling is added to the collinear state by second variation. In r²SCAN the spin moments within atomic spheres are La 0.08, Mn 4.08, Sb3 −0.04 μB.", "The spins lie in the plane at right angles to c. Along c they cost 0.77 meV per magnetic atom more, so K = −0.61 MJ/m³, to within about 0.09 from the k-points and how they are summed.", "In meV per magnetic atom, the energy along a less that along c is made of −0.70 from spin–orbit coupling in second variation with smearing, −0.02 from removing the smearing and −0.04 from the dipolar fields between the atoms (without a sample's shape). Half the change in each element's spin–orbit energy is La +0.07, Mn +0.06, Sb −0.82. That splits what two elements cause together equally between them, and would add up to the first part if second order were exact.", "Orbital moments are means over a site's atoms, projected on orthogonalised (Löwdin) atomic orbitals, in second variation, and positive where parallel to the atom's spin.", "As a magnet it has no easy axis, and so no magnetic hardness.", "The dipolar part is summed over the spin density of the run without spin–orbit coupling. It leaves out each atom's field on itself, taking an atom to be all the points that lie nearest to it.", "In its projected form, r²SCAN sees the spin density only along the direction that is being tested, so a tilt of the spins away from that direction has no exchange field.", "The finest k-mesh has 5,832 points. The directions' energies are summed on it by tetrahedra, which have no smearing but converge more slowly with the k-mesh. The density, the spin and orbital moments and the elements' shares have a Gaussian smearing of 0.1 eV. The PAW data and the cutoff, of 528 eV, are the defaults of the DFT code."]}, "run_times": {"this_property": ["r²SCAN single point (7 atoms, 216 k-points, spin-polarised): 28 s on 4 vCPUs (Intel Xeon).", "NumPy and SciPy, dipolar sum over the spin density: 5 s on 4 vCPUs (Intel Xeon).", "r²SCAN single point with force-theorem magnetic anisotropy, continued from the converged state, 2 runs (7 atoms, 216 k-points, spin-polarised): 4.0 min (1,728-point k-mesh for the non-self-consistent bands) and 8.3 min (5,832-point k-mesh for the non-self-consistent bands) on 4 vCPUs (Intel Xeon).", "Together these used 51 vCPU-minutes."]}}